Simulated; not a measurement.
{"formula": "La3RhIn", "space_group": "C2/m", "property": "relaxed structure and formation energy", "method": {"name": "r²SCAN", "program": "dft", "known_error": "On alloys and other crystals with few anions or none in our tests, it missed measured formation enthalpies by 0.05 eV per atom and volumes by 1.5% on average. Its competing phases and elements may have used any of our builds. Put on one zero, their energies agreed within 0.13 meV per atom in nine of ten, but about one magnetic run in fifty ended in another state."}, "notes": ["The hull is built from a list of measured and predicted phases of these elements, in the same method. Most of those were relaxed by a learned potential and then loosely by DFT, which in a few left the potential's cell as it was.", "In our tests the cohesive energies of 22 transition metals missed by 0.4 eV per atom on average, and a compound carries its elements' errors in proportion.", "The states at the Fermi level are averaged over about 0.1 eV.", "A label such as La1 counts that element's sites, in the structure's order.", "The formation energy is relative to double hcp La, fcc Rh and tetragonal In.", "Our list of phases has no other structure of this formula, so none was compared.", "r²SCAN can give a metal moments that are too large, or that the real one lacks, and can choose the wrong order."], "caution": "Some of these results are doubtful; see the notes after them.", "values": {"formation_energy_eV_per_atom": -0.566, "energy_above_hull_meV_per_atom": 74, "cohesive_energy_eV_per_atom": 4.49, "band_gap_eV": 0.0, "states_at_fermi_level_per_eV_per_atom": 0.87, "unenhanced_sommerfeld_coefficient_mJ_per_K2_per_mol_of_atoms": 2.06, "density_g_per_cm3": 6.73, "volume_Å3_per_atom": 31.3, "magnetic_order": "antiferromagnetic", "kind_of_order_is_decided_in_this_method": true, "net_moment_μB_per_formula_unit": 0.0, "dimensions_of_bonding": 3, "is_polar": false, "nearest_neighbours_Å": {"La–Rh": 2.79, "In–In": 3.25}, "neighbours": {"La1": "3 Rh (2 at 2.79 and 1 at 3.02 Å), 1 In at 3.52 Å and 6 La at 3.72 to 4.01 Å", "La2": "1 Rh at 3.15 Å, 3 In (2 at 3.33 and 1 at 3.65 Å) and 10 La at 3.91 to 4.26 Å", "La3": "3 Rh (2 at 2.95 and 1 at 3.46 Å, the nearest two 92° apart), 4 In (2 at 3.43 and 2 at 3.49 Å) and 5 La (2 at 3.72, 1 at 3.78 and 2 at 3.91 Å)", "Rh": "7 La at 2.79 to 3.46 Å and 2 Rh at 3.09 Å", "In": "1 In at 3.25 Å and 8 La at 3.33 to 3.65 Å"}, "lowest_mixture_of_other_formulas": [{"formula": "La15Rh5In2", "space_group": "R3m", "share_of_atoms": 0.6, "formation_energy_eV_per_atom": -0.576, "structure_is_by_analogy": true}, {"formula": "La11Rh4In9", "space_group": "Cmmm", "share_of_atoms": 0.364, "formation_energy_eV_per_atom": -0.757, "structure_is_from": "Alexandria"}, {"formula": "La8RhIn3", "space_group": "P6_3mc", "share_of_atoms": 0.036, "formation_energy_eV_per_atom": -0.547, "structure_is_by_analogy": true}], "energy_above_that_mixture_meV_per_atom": 74}, "structure": {"cell": {"a": 16.056, "b": 4.255, "c": 10.927, "beta": 123.03}, "sites": [["La", "4i", 0.097, 0, 0.4551], ["La", "4i", 0.3337, 0, 0.1902], ["La", "4i", 0.3607, 0, 0.7848], ["Rh", "4i", 0.2695, 0, 0.4161], ["In", "4i", 0.0656, 0, 0.9278]], "relaxed_in": "r²SCAN", "before_relaxation": {"source": "a calculated one from the Alexandria database", "space_group": "C2/m", "cell": {"a": 16.665, "b": 4.073, "c": 11.11, "beta": 124.94}, "sites": [["La", "4i", 0.0884, 0, 0.4561], ["La", "4i", 0.3324, 0, 0.1969], ["La", "4i", 0.3634, 0, 0.779], ["Rh", "4i", 0.2707, 0, 0.4203], ["In", "4i", 0.0713, 0, 0.9278]]}}, "notes_on_the_results": {"notes": ["DFT reaches this structure both by itself and after a learned potential has taken the relaxation's first steps. No distortion of lower symmetry was looked for, except any that an order of spins or orbitals brings, so the crystal may be unstable against one.", "Against the structure on which the magnetic orders were first compared, the lowest one's relaxation strains the crystal by up to 1.4%."]}, "run_times": {"relaxation_and_ground_state": ["The learned potential PET-MAD, first guess at the structure, which DFT may not use (10 atoms): 16 s on 4 vCPUs (AMD EPYC).", "r²SCAN single point, 4 runs (10 atoms): from 25 s (108 k-points, light settings) to 59 s (36 k-points, spin-polarised) on 4 vCPUs, summing to 2.4 min.", "r²SCAN single point, 28 runs: from 11 s (10 atoms, 300 k-points) to 91 s (20 atoms, 160 k-points, spin-polarised) on 16 vCPUs, summing to 16 min.", "r²SCAN relaxation, 7 runs: from 32 s (10 atoms, 135 k-points, spin-polarised, 3 steps) to 2.8 min (20 atoms, 80 k-points, spin-polarised, 11 steps) on 16 vCPUs (AMD EPYC), summing to 11 min.", "r²SCAN single point with band energies (20 atoms, 160 k-points, bands at 131 k-points, spin-polarised): 3.0 min on 16 vCPUs (AMD EPYC).", "Together these used 8.2 vCPU-hours."]}}